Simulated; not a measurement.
{"formula": "In4Sb2S9", "space_group": "P-3c1", "property": "relaxed structure and formation energy", "method": {"name": "r²SCAN", "program": "dft", "known_error": "On compounds other than oxides and halides in our tests, it missed measured formation enthalpies by 0.06 eV per atom and volumes by 1.6% on average. Its competing phases and elements may have used any of our builds. Put on one zero, their energies agreed within 0.13 meV per atom in nine of ten, but about one magnetic run in fifty ended in another state."}, "notes": ["A learned potential took the relaxation's first steps, and DFT finished it. No distortion of lower symmetry was looked for, except any that an order of spins or orbitals brings, so the crystal may be unstable against one.", "The values with spin–orbit coupling rest on a further run, with no atom moved. All the others leave it out.", "The hull is built from a list of measured and predicted phases of these elements, in the same method. Most of those were relaxed by a learned potential and then loosely by DFT, which in a few left the potential's cell as it was.", "A label such as In1 counts that element's sites, in the structure's order.", "Our list of phases has no other structure of this formula, so none was compared."], "caution": "Some of these results are doubtful; see the notes after them.", "values": {"formation_energy_eV_per_atom": -0.536, "energy_above_hull_meV_per_atom": 82, "cohesive_energy_eV_per_atom": 3.29, "band_gap_eV": 1.14, "gap_is_direct": false, "least_direct_gap_eV": 1.19, "density_g_per_cm3": 4.68, "volume_Å3_per_atom": 23.47, "magnetic_order": "none", "formation_energy_with_spin_orbit_eV_per_atom": -0.53, "band_gap_with_spin_orbit_eV": 1.11, "least_direct_gap_with_spin_orbit_eV": 1.17, "dimensions_of_bonding": 3, "is_polar": false, "nearest_neighbours_Å": {"In–S": 2.58, "Sb–S": 2.69}, "neighbours": {"In1": "6 S (3 at 2.58 and 3 at 2.71 Å) [InS₆ octahedron, angles 78 to 104°]", "In2": "6 S (3 at 2.59 and 3 at 2.72 Å) [InS₆ octahedron, angles 78 to 100°]", "Sb": "6 S (3 at 2.69 and 3 at 2.81 Å) [SbS₆ octahedron, angles 82 to 101°]", "S1": "2 In at 2.59 Å and 2 Sb at 2.81 Å", "S2": "3 In (1 at 2.58, 1 at 2.71 and 1 at 2.72 Å) and 1 Sb at 2.69 Å"}, "shortest_distances_of_other_pairs_Å": {"Sb–Sb": 3.68, "In–In": 3.71, "In–Sb": 3.92}, "lowest_mixture_of_other_formulas": [{"formula": "InSbS3", "space_group": "Pnma", "share_of_atoms": 0.667, "formation_energy_eV_per_atom": -0.543, "structure_is_from": "the Materials Project"}, {"formula": "In2S3", "space_group": "I4_1/amd", "share_of_atoms": 0.333, "formation_energy_eV_per_atom": -0.767, "structure_is_from": "the Materials Project"}], "energy_above_that_mixture_meV_per_atom": 82}, "structure": {"cell": {"a": 6.696, "c": 18.136}, "sites": [["In", "4d", "1/3", "2/3", 0.0211], ["In", "4d", "1/3", "2/3", 0.3164], ["Sb", "4c", 0, 0, 0.1485], ["S", "6f", 0.3167, 0, 0.25], ["S", "12g", 0.035, 0.3739, 0.919]], "relaxed_in": "r²SCAN", "before_relaxation": {"source": "a calculated one from the Alexandria database", "space_group": "P-3c1", "cell": {"a": 6.75, "c": 18.243}, "sites": [["In", "4d", "1/3", "2/3", 0.0218], ["In", "4d", "1/3", "2/3", 0.3165], ["Sb", "4c", 0, 0, 0.1487], ["S", "6f", 0.3139, 0, 0.25], ["S", "12g", 0.0365, 0.3744, 0.919]]}}, "notes_on_the_results": {"notes": ["Through its 6 S, In1 shares a face with 1 In, edges with 3 In, and corners with 3 In (In–S–In 133°) and 6 Sb. Through its 6 S, In2 shares a face with 1 In, edges with 3 Sb, and corners with 6 In (In–S–In 123 to 133°) and 3 Sb. Through its 6 S, Sb shares a face with 1 Sb, edges with 3 In, and corners with 9 In.", "The formation energy is relative to tetragonal In, rhombohedral Sb and orthorhombic S₈.", "No moments survive from a start with parallel spins.", "The band gap is indirect, from K to Γ. The least direct gap lies at a point near k = (0.38, 0.23, 0.01). Here k is in the reciprocal axes of the conventional cell.", "Without spin–orbit coupling, a narrow gap in r²SCAN of a compound of Sb, Te, Hg or Tl can be too wide as well as too narrow."]}, "run_times": {"relaxation_and_ground_state": ["The learned potential PET-MAD, first guess at the structure, which DFT may not use (30 atoms): 11 s on 4 vCPUs (Intel Xeon).", "r²SCAN single point, 3 runs (30 atoms): from 18 s (9 k-points) to 57 s (36 k-points, spin-polarised) on 4 vCPUs, summing to 99 s.", "r²SCAN relaxation (30 atoms, 36 k-points, 5 steps): 37 s on 4 vCPUs (Intel Xeon Platinum 8488C).", "r²SCAN single point with band energies, 4 runs (30 atoms, 36 k-points): from 23 s (bands at 19 k-points) to 35 s (bands at 15 k-points) on 4 vCPUs, summing to 2.0 min.", "r²SCAN+SOC single point with band energies (30 atoms, 9 k-points, bands at 10 k-points): 45 s on 4 vCPUs (AMD EPYC 9R45).", "Together these used 21 vCPU-minutes."]}}